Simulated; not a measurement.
{"formula": "C6H18Cl2N2O2", "space_group": "P-1", "property": "effective masses", "method": {"name": "r²SCAN+rVV10 without spin–orbit coupling or phonons, as the bare bands' conductivity masses, averaged over each edge's carriers at 300 K", "program": "The DFT code and BoltzTraP2 26.3.1"}, "notes": ["A carrier's mass is the harmonic mean over directions.", "The distance to the next band is the least at one k-point, among the states within 0.1 eV of the edge.", "A density-of-states mass gives the effective density of states at 300 K, and can lie under the conductivity mass where a band isn't parabolic.", "Values are capped at 50 mₑ. A heavier mass is only rough, and the interpolation's noise can make it far too light.", "Coordinates of k are in the reciprocal axes of the conventional cell.", "The remaining notes are on the crystal's structure and ground state.", "In a crystal of molecules, the gap in r²SCAN+rVV10 was typically 35 to 45% narrower than by G₀W₀ in our tests."], "caution": "Some of these results are doubtful; see the notes after them.", "structure": {"cell": {"a": 7.88, "b": 8.966, "c": 8.942, "alpha": 117.4, "beta": 105.63, "gamma": 98.33}, "sites": [["C", "2i", 0.1224, 0.2587, 0.1274], ["C", "2i", 0.1738, 0.4418, 0.2915], ["C", "2i", 0.1975, 0.0761, 0.8655], ["C", "2i", 0.2383, 0.3973, 0.9795], ["C", "2i", 0.2847, 0.5743, 0.1507], ["C", "2i", 0.3129, 0.0724, 0.7535], ["H", "2i", -0.0198, 0.217, 0.0316], ["H", "2i", 0.0494, 0.036, 0.7857], ["H", "2i", 0.099, 0.358, 0.8803], ["H", "2i", 0.0764, 0.4421, 0.3579], ["H", "2i", 0.1815, 0.3936, 0.6171], ["H", "2i", 0.1414, 0.1638, 0.1697], ["H", "2i", 0.186, 0.2062, 0.4769], ["H", "2i", 0.1223, 0.8268, 0.5338], ["H", "2i", 0.2227, 0.9907, 0.9199], ["H", "2i", 0.271, 0.674, 0.1149], ["H", "2i", 0.2823, 0.1511, 0.6927], ["H", "2i", 0.3149, 0.4796, 0.3897], ["H", "2i", 0.321, 0.8138, 0.6467], ["H", "2i", 0.3384, 0.4042, 0.9177], ["H", "2i", 0.3178, 0.8932, 0.508], ["H", "2i", 0.3849, 0.2897, 0.1111], ["H", "2i", 0.4286, 0.615, 0.2455], ["H", "2i", 0.461, 0.1182, 0.8344], ["O", "2i", 0.1115, 0.2673, 0.5421], ["O", "2i", 0.1618, 0.5695, 0.2402], ["N", "2i", 0.2467, 0.2576, 0.0265], ["N", "2i", 0.2656, 0.889, 0.6002], ["Cl", "2i", 0.3057, 0.0288, 0.3314], ["Cl", "2i", 0.3347, 0.6684, 0.7937]], "relaxed_in": "r²SCAN+rVV10", "starting_structure": "a measured one from the Crystallography Open Database"}, "values": {"electron_mass_mₑ": 1.6, "electron_masses_by_direction_mₑ": {"at 18° from b": 1.0, "at 7° from a": 1.3, "at 11° from the normal to the ab plane": 7.9}, "electron_density_of_states_mass_mₑ": 2.4, "effective_density_of_conduction_states_at_300_K_per_cm3": 9.5e+19, "conduction_bottom_at": "Γ", "distance_to_the_next_conduction_band_eV": 0.41, "hole_mass_mₑ": 15, "hole_masses_by_direction_mₑ": {"at 16° from [101]": 6.8, "at 9° from [10−1]": 23, "at 4° from the normal to the ac plane": "over 50"}, "hole_density_of_states_mass_mₑ": 11, "effective_density_of_valence_states_at_300_K_per_cm3": 9.3e+20, "valence_top_at": "zone-boundary point k = (0.5, 0, −0.5)", "distance_to_the_next_valence_band_eV": 0.08}, "ground_state": {"method": "r²SCAN+rVV10", "program": "dft", "energy_above_hull_meV_per_atom": 132, "magnetic_order": "none"}, "notes_on_the_results": {"notes": ["Holes, whose edge lies at the zone-boundary point k = (0.5, 0, −0.5): 6.84 mₑ at 16° from [101], 23.3 at 9° from [10−1] and 93 at 4° from the normal to the ac plane, with a harmonic mean of 15.0. Their density-of-states mass, with all bands and valleys, is 11.1 mₑ. At the edge's own wavevector, the next band lies 0.17 eV lower. Among the states within 0.1 eV of the edge, that vertical distance falls to about 0.08 eV.", "The remaining notes are on the crystal's structure and ground state.", "Its volume ends 5% smaller than in the measured structure from which it began. The calculation leaves out thermal and zero-point expansion."], "on_the_method": {"known_error": "We have no test on crystals of molecules or on bands as narrow as its holes', whose masses depend strongly on the functional, and whose real carriers often hop as small polarons."}}, "run_times": {"this_property": ["r²SCAN+rVV10 single point with band energies, 5 runs (60 atoms, 3×3×3 k-mesh): from 19 s (bands at 62 k-points) to 41 s (bands at 320 k-points) on 16 vCPUs (AMD EPYC), summing to 2.6 min.", "BoltzTraP2, band interpolation and Boltzmann transport (60 atoms, 10 bands, 589 irreducible k-points): 6 s on 4 vCPUs (AMD EPYC).", "Together these used 42 vCPU-minutes."]}}